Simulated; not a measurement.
{"formula": "Hf5TaC6", "space_group": "C2/m", "property": "dilute substitutional solute", "of": {"solute": "Al"}, "method": {"name": "r²SCAN supercell, relaxed in a fixed cell and corrected for its strain", "program": "dft", "known_error": "In pure non-magnetic metals, plain r²SCAN missed 22 measured heats of solution by 0.13 eV on average and up to 0.5, 32 changes of volume by 0.6 Å³ and up to 3.8, with transition metals' the worst, and 18 bindings with a vacancy by 0.07 eV and up to 0.2, and all three heats at saturation were 0.3 to 0.7 eV too high; no compound was checked."}, "notes": ["One atom of Al took the place of one of Hf or Ta or C in a supercell of 72 atoms that repeats every 9.8 Å, and the atoms were relaxed in the fixed cell. Each of six unlike sites was calculated.", "An element's sites are numbered in the order in which the structure lists them.", "The values leave out spin–orbit coupling."], "structure": {"cell": {"a": 5.642, "b": 9.77, "c": 5.64, "beta": 109.48}, "sites": [["Hf", "2a", 0, 0, 0], ["Hf", "4g", 0, 0.333, 0], ["Hf", "4h", 0, 0.1665, 0.5], ["Ta", "2d", 0, 0.5, 0.5], ["C", "4i", 0.2545, 0, 0.7464], ["C", "8j", 0.2459, 0.3361, 0.7461]], "relaxed_in": "r²SCAN", "starting_structure": "a calculated one from the Alexandria database"}, "values": {"replaces": "Hf", "site": ["Hf", "4h", 0, 0.1665, 0.5], "heat_of_solution_from_its_element_eV": 1.31, "chemical_potential_of_the_replaced_atom_for_that_heat_from_its_element_eV": -2.21, "heat_of_solution_at_saturation_eV": 1.71, "change_of_volume_Å3_per_solute_atom": -4.1}, "ground_state": {"method": "r²SCAN", "program": "dft", "energy_above_hull_meV_per_atom": 0, "magnetic_order": "none"}, "notes_on_the_results": {"notes": ["Its heat of solution on Hf3 is 1.31 eV, counted from fcc Al (space group Fm-3m). That is for the growth of the host that favours the solute most, with a chemical potential, counted from the element at 0 K, of −2.21 eV for Hf, in equilibrium with elemental C and solid Hf₃TaC₄ from Alexandria. The heat would be 1.36 eV on Hf2, 1.37 eV on Hf1, 1.43 eV on Ta, 4.19 eV on C2 and 4.27 eV on C1, in the growth that favours each. So those differences needn't be site preferences. The Al prefers the site of Hf3 to that of Ta by 0.34 eV where the host is grown poorest in Hf, and the site of Hf3 to that of Ta by 0.08 eV where it is poorest in Ta or C. At saturation the heat on Hf3 is 1.71 eV, with chemical potentials, counted from the elements at 0 K, of −0.40 eV for Al and −2.21 eV for Hf, in equilibrium with elemental C, solid Hf₃Al₃C₅ from the Materials Project and solid Hf₃TaC₄ from Alexandria. That heat depends on how stable solid Hf₃TaC₄ really is, for which only a predicted structure was used. The higher the heat at saturation, the less dissolves.", "With the Al on Hf3, relaxing moves the nearest atoms: 6 C by 0.03 Å inwards. The Al stays on the site, and as nearest neighbours has 6 C at 2.28 Å. By the cell's stress and the host's bulk modulus, each atom of Al would shrink the crystal by 4.1 Å³, or 34% of a mean atom's volume. For the fixed cell's strain, 0.01 eV has been taken off its energy there. This state has no moments, and no run started with one on the solute.", "On Hf2 the Al would change the volume by −3.9 Å³, and has 6 C at 2.25 to 2.36 Å. On Hf1 it would change the volume by −4.0 Å³, and has 6 C at 2.27 to 2.34 Å. On Ta it would change the volume by −0.7 Å³, and has 6 C at 2.29 Å. On C2 it would change the volume by +12.1 Å³, and has 1 Ta at 2.47 Å and 5 Hf at 2.48 to 2.51 Å.", "No site between the atoms was calculated. Each cell was relaxed again after the Al had been pushed 0.3 Å off its place, so that no symmetry could hold it. That gained no more than 0.02 eV. A lower form may still have been missed. Zero-point motion and the entropy of vibrations are left out."]}, "run_times": {"this_property": ["Choice of a supercell: 3 s on 16 vCPUs (AMD EPYC).", "r²SCAN single point (12 atoms, 1,080 k-points): 3.1 min on 4 vCPUs (AMD EPYC 7R43).", "r²SCAN single point, 2 runs (12 atoms, 1,080 k-points): 47 to 68 s each on 4 vCPUs (Intel Xeon 6975P-C).", "r²SCAN single point, 12 runs (72 atoms): from 42 s (3×3×3 k-mesh, spin-polarised) to 10 min (180 k-points) on 16 vCPUs, summing to 40 min.", "r²SCAN relaxation in a fixed cell, 18 runs (72 atoms, 3×3×3 k-mesh): from 36 s (4 steps) to 2.8 min (6 steps) on 16 vCPUs, summing to 26 min.", "Together these used 18 vCPU-hours.", "Its runs, timed or not, include those on the perfect crystal, but not any shared ones behind its elements' energies and its competing phases."]}}